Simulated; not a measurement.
{"formula": "Mn22SiC6", "space_group": "Fm-3m", "property": "a calculation that gave no result", "of": {"calculation": "magnetocrystalline anisotropy", "settings": {"functional": "r2SCAN", "self-consistent": false}}, "method": {"name": "magnetocrystalline anisotropy, for the crystal as relaxed in r²SCAN", "program": "dft"}, "notes": ["The remaining notes are on the crystal's structure and ground state.", "A non-collinear magnetic order, of which none was calculated, may be lower.", "r²SCAN can give a metal moments that are too large, or that the real one lacks, and can choose the wrong order.", "r²SCAN's large moments on Mn made several metals' volumes over 5% too large in our tests."], "caution": "The crystal's structure or ground state is in some doubt; see the notes after the results.", "structure": {"cell": {"a": 10.691}, "sites": [["Mn", "8c", 0.25, 0.25, 0.25], ["Mn", "32f", 0.3825, 0.3825, 0.3825], ["Mn", "48h", 0, 0.169, 0.169], ["Si", "4a", 0, 0, 0], ["C", "24e", 0.2888, 0, 0]], "relaxed_in": "r²SCAN", "starting_structure": "a calculated one from the Alexandria database"}, "ground_state": {"method": "r²SCAN", "program": "dft", "energy_above_hull_meV_per_atom": 86, "magnetic_order": "antiferromagnetic"}, "notes_on_the_results": {"notes": ["The anisotropy is not settled, since the spins' response to spin–orbit coupling comes out unstable. An unstable response may be the method's fault, or the calculated collinear order may be no minimum.", "The remaining notes are on the crystal's structure and ground state.", "In its magnetic order, a distortion strains the crystal by up to 2.0% and shifts atoms by up to 0.07 Å, which is averaged out in the structure that is given."]}, "run_times": {"this_calculation": ["r²SCAN single point with force-theorem magnetic anisotropy, stopped by an error, 3 runs (29 atoms, 5×5×5 k-mesh, spin-polarised): 5.5 to 16 min each on 16 vCPUs (Intel Xeon), summing to 33 min."]}}